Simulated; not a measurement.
{"formula": "Bi3B5O12", "space_group": "Pnma", "property": "point defect", "of": {"defect": "Cl on O's site", "site": ["O", "4c", 0.3399, 0.25, 0.1476]}, "method": {"name": "DD-RSH-CAM supercell at one k-point, with the atoms held where r²SCAN+rVV10 left them after a search in PBEsol, and corrected for its size", "program": "VASP 6.6.1, with our DFT code for the band gap and the permittivities, and pydefect 0.10.1 for the correction", "known_error": "Seventeen donors' levels were 0.19 eV from measured ones on average, but the six deeper than 0.1 eV were 0.4 off and the worst 1.7."}, "notes": ["VASP then ran DD-RSH-CAM on four of the defect's structures and on the perfect cell, with the atoms held. Those are the states that were stable in r²SCAN or might become so, and the hybrid hasn't tested any other charge. The valence-band top is the perfect cell's highest level, moved by r²SCAN's step from its k-point to the true top, and the gap of 5.9 eV is DD-RSH-CAM's by our DFT code. These values leave out spin–orbit coupling, which narrows the ground state's gap by 0.42 eV. DD-RSH-CAM's share of exact exchange falls from 100% at short range to 26% at long range, which is the inverse of the crystal's electronic permittivity, and is half way between at 0.4 Å.", "Only the nearest neighbours are listed, so longer bonds may be left out.", "In our tests on nine oxides of Zn, Cd or main-group metals, DD-RSH-CAM's gap was always wider than the measured one, by 0.7 eV on average. So this gap may be too wide, and levels may lie nearer one edge or both than is given.", "The remaining notes are on the crystal's structure and ground state.", "Without spin–orbit coupling, a wide gap in r²SCAN+rVV10 of an oxide of Bi is typically within about 10% of the measured edge of absorption.", "With spin–orbit coupling a gap in r²SCAN+rVV10 is usually too narrow, so it needn't be nearer the real one than the gap without."], "caution": "Some of these results are doubtful; see the notes after them.", "structure": {"cell": {"a": 6.524, "b": 7.714, "c": 18.446}, "sites": [["Bi", "4c", 0.0374, 0.25, 0.1857], ["Bi", "8d", 0.0136, 0.5149, 0.5968], ["B", "4c", 0.2043, 0.25, 0.9888], ["B", "4c", 0.3315, 0.25, 0.4812], ["B", "4c", 0.4352, 0.25, 0.6109], ["B", "8d", 0.1285, 0.5954, 0.2313], ["O", "4c", 0.0291, 0.25, 0.0405], ["O", "4c", 0.1378, 0.25, 0.9141], ["O", "4c", 0.1849, 0.25, 0.4265], ["O", "4c", 0.276, 0.25, 0.5532], ["O", "4c", 0.3399, 0.25, 0.1476], ["O", "4c", 0.3789, 0.25, 0.7692], ["O", "8d", 0.1126, 0.5932, 0.1569], ["O", "8d", 0.1488, 0.057, 0.2666], ["O", "8d", 0.1739, 0.5914, 0.5011]], "relaxed_in": "r²SCAN+rVV10", "starting_structure": "a calculated one from the Materials Project"}, "values": {"host_band_gap_eV": 5.91, "stable_charges": [1, -1], "transition_levels": [{"charges": "+1/-1", "above_valence_band_eV": 4.65, "below_conduction_band_eV": 1.26}]}, "ground_state": {"method": "r²SCAN+rVV10", "program": "our DFT code", "energy_above_hull_meV_per_atom": 16, "magnetic_order": "none"}, "notes_on_the_results": {"notes": ["Charges from +1 to −1 were calculated, in a supercell of 160 atoms whose images lie 10.1 Å apart. There, at one mean-value k-point, away from Γ, VASP relaxed 13 defect structures with PBEsol, and then, with r²SCAN+rVV10, the best at each charge that the defect held. A relaxation stops, often at its first step in the second functional, once it is predicted to gain under 4 meV more in the first or 8 meV in the second, and that gain is counted. One that runs out of steps may have up to 50 meV left. The size correction (after Kumagai and Oba) uses a static permittivity of 9.3 to 16.3 by axis. Of three sites it is on the one that is lowest at a charge of +1, by 2.21 and 2.84 eV in PBEsol. Its other charges were started only there, and on another site its levels may differ. Of the nine sites that O has, only three were calculated.", "As the Fermi level rises through the gap, the defect's charge goes from +1 to −1. (+1/−1) lies 4.65 eV above the valence-band top and 1.26 eV below the conduction-band bottom. It takes more than one electron at once (negative U), and there the charge 0 lies 0.17 eV higher.", "Counting from the valence-band top, the study from r²SCAN+rVV10's energies, in HSE06's gap of 4.7 eV, has (+1/0) at 3.51 eV; (0/−1) unsettled at 4.11 eV. That puts (+1/0) 1.19 eV below HSE06's conduction-band bottom. That study's energy at a charge of 0 isn't plain r²SCAN's, whose self-interaction tends to spread a carrier. The trapped electron's energy is taken from its orbital, as calculated in the same structure without that carrier.", "At a charge of +1, it has 4 Bi at 2.70 to 3.08 Å and 8 O at 2.92 to 3.07 Å, where O had 3 Bi at 2.09 to 2.25 Å and 8 O at 2.63 to 3.04 Å, and lies 0.3 Å off the site, and one Bi atom has moved 0.9 Å away from the defect's site. At a charge of −1, it has 3 Bi at 2.68 to 2.94 Å and 8 O at 2.90 to 3.02 Å, where O had 3 Bi at 2.09 to 2.25 Å and 8 O at 2.63 to 3.04 Å, and lies 0.4 Å off the site, and 2 Bi atoms have moved 0.9 to 1.2 Å away from the defect's site.", "At a charge of −1, DD-RSH-CAM leaves a force of 1.2 eV/Å, net of any in the perfect cell, on an atom, so that state might gain up to some tenths of an eV by relaxing. With self-interaction taken out, the study in r²SCAN traps an electron 1.19 eV from the conduction-band bottom, at a charge of 0. Methods can differ by half an eV or more on such a carrier, even on one structure.", "The remaining notes are on the crystal's structure and ground state.", "The ground state's band edges weren't searched for again with spin–orbit coupling, so its gap with that may be too wide."]}, "run_times": {"this_property": ["Our DFT code, r²SCAN DFPT permittivity and Born charges with their ground state (80 atoms, 12 k-points, further k-points of its own for the field's response): 74 s on 16 vCPUs (AMD EPYC).", "Our DFT code, RPA@r²SCAN dielectric matrix at one q-point with its ground state (80 atoms, 2 k-points, 3,872 empty bands, 100 eV screening cutoff): 14 min on 16 vCPUs (Intel Xeon).", "Our DFT code, DD-RSH-CAM single point (80 atoms, 9 k-points): 4.2 min on 32 vCPUs (Intel Xeon).", "Our DFT code, DD-RSH-CAM's screened stand-in single point with band energies (80 atoms, 9 k-points, bands at 5 k-points): 15 min on 32 vCPUs (Intel Xeon).", "Our DFT code, r²SCAN single point, 2 runs (80 atoms): 17 s (12 k-points) and 36 s (48 k-points) on 16 vCPUs (AMD EPYC).", "Our DFT code, r²SCAN single point with band energies, 3 runs (80 atoms, 12 k-points): from 23 s (bands at 7 k-points) to 51 s (bands at 22 k-points) on 16 vCPUs, summing to 1.7 min.", "Our DFT code, HSE06 single point with band energies (80 atoms, 9 k-points, bands at 5 k-points): 8.7 min on 32 vCPUs (AMD EPYC).", "Our DFT code, r²SCAN single point with band energies (80 atoms, 30 k-points, bands at 4 k-points): 28 s on 16 vCPUs (Intel Xeon Platinum 8375C).", "Our DFT code, r²SCAN DFPT Γ-point phonons, permittivity and Born charges with their ground state (80 atoms, 12 k-points, further k-points of its own for the field's response): 4.8 min on 16 vCPUs (AMD EPYC).", "pydefect, finite-size charge corrections, 22 runs: 2 to 10 s each on 4 vCPUs, summing to 88 s.", "Its runs, timed or not, include those on the perfect crystal, and the semilocal search for the defect's structures."]}}